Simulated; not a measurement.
{"formula": "TlLuTe2", "space_group": "R-3m", "property": "point defect", "of": {"defect": "Pb on Tl's site"}, "method": {"name": "HSE06 supercell at one k-point, with the atoms held where r²SCAN+rVV10 left them after a search in PBEsol, and corrected for its size", "program": "VASP 6.6.1, with our DFT code for the band gap and the permittivities, our DFT code for the step to the valence-band top, and pydefect 0.10.1 for the correction", "known_error": "Twenty donors' levels were 0.13 eV from measured ones on average, but the eight deeper than 0.1 eV were 0.3 off and the worst 1.2. Any check of this hybrid's levels against measurement, here or in the notes, used r²SCAN's step from the supercell's highest filled level to the valence-band top. None was repeated with the hybrid's own step, which is used here. That step is calculated in our DFT code, and is taken to be the same in VASP."}, "notes": ["Charges from +1 to −1 were calculated, in a supercell of 48 atoms whose images lie 12.1 Å apart. There, at one mean-value k-point, away from Γ, VASP relaxed ten defect structures with PBEsol, and then, with r²SCAN+rVV10, the best at each charge that the defect held. A relaxation stops, often at its first step in the second functional, once it is predicted to gain under 4 meV more in the first or 8 meV in the second, and that gain is counted. One that runs out of steps may have up to 50 meV left. The size correction (after Kumagai and Oba) uses a static permittivity of 19 to 23 by axis.", "Only the nearest neighbours are listed, so longer bonds may be left out.", "The remaining notes are on the crystal's structure and ground state.", "Without spin–orbit coupling, a narrow gap in r²SCAN+rVV10 of a compound of Sb, Te, Hg or Tl can be too wide as well as too narrow.", "With spin–orbit coupling a gap in r²SCAN+rVV10 is usually too narrow, so it needn't be nearer the real one than the gap without."], "structure": {"cell": {"a": 4.336, "c": 24.289}, "sites": [["Tl", "3a", 0, 0, 0], ["Lu", "3b", 0, 0, 0.5], ["Te", "6c", 0, 0, 0.2369]], "relaxed_in": "r²SCAN+rVV10", "starting_structure": "a calculated one from the Materials Project"}, "values": {"host_band_gap_eV": 0.96, "stable_charges": [1, 0], "further_charges_may_be_stable": true, "transition_levels": [{"charges": "+1/0", "above_valence_band_eV": 0.74, "below_conduction_band_eV": 0.22}]}, "ground_state": {"method": "r²SCAN+rVV10", "program": "our DFT code", "energy_above_hull_meV_per_atom": 0, "magnetic_order": "none"}, "notes_on_the_results": {"notes": ["VASP then ran HSE06 on two of the defect's structures and on the perfect cell, with the atoms held. Those are the states that were stable in r²SCAN or might become so, and the hybrid hasn't tested any other charge. The valence-band top is the perfect cell's highest level, moved by HSE06's own step from its k-point to the true top, and the gap of 1.0 eV is HSE06's by our DFT code. These values leave out spin–orbit coupling, which narrows the ground state's gap by 0.14 eV. The step from the perfect cell's highest filled level to the valence-band top is 0.84 eV, by two HSE06 runs in our DFT code on r²SCAN+rVV10's structures: the perfect supercell at its one k-point, and the crystal's own cell on a k-mesh. Having only one k-point shifts that level, usually downwards through the exact exchange, and counting the step from it cancels that error.", "As the Fermi level rises through the gap, the defect's charge goes from +1 to 0. (+1/0) lies 0.74 eV above the valence-band top and 0.22 eV below the conduction-band bottom. No negative state was found to be stable in the gap (but no starting structure put a second electron into the first one's distortion).", "Counting from the valence-band top, the study from r²SCAN+rVV10's energies, in the same gap, has (+1/0) at 0.69 eV. That study's energy at a charge of 0 isn't plain r²SCAN's, whose self-interaction tends to spread a carrier. The trapped electron's energy is taken from its orbital, as calculated in the same structure without that carrier. Not all of that study's levels are settled.", "At a charge of +1, it has 6 Te at 3.32 Å, where Tl had 6 Te at 3.43 Å. At a charge of 0, with one unpaired electron and 54% of the atoms' spin on one Pb, it has 6 Te at 3.17 to 3.72 Å and 2 Tl at 3.79 Å, where Tl had 6 Te at 3.43 Å, and lies 0.5 Å off the site.", "Spin–orbit coupling is left out, and could move a level in the 6p shell of Pb by half an eV or more, though hardly one in its 6s shell. At a charge of −1, r²SCAN+rVV10's own state would be stable. It is left out, since this method can't put a further electron's energy on the same footing as the trapped first one's, so the defect may well turn negative."]}, "run_times": {"this_property": ["Our DFT code, r²SCAN single point, 2 runs (4 atoms): 6 s (81 k-points) and 7 s (338 k-points) on 4 vCPUs.", "Our DFT code, r²SCAN single point with band energies, 2 runs (4 atoms, 196 k-points): 7 s (bands at 14 k-points) and 10 s (bands at 99 k-points) on 4 vCPUs.", "Our DFT code, HSE06 single point with band energies (4 atoms, 108 k-points, bands at 3 k-points): 43 s on 16 vCPUs (Intel Xeon).", "Our DFT code, r²SCAN single point with band energies (4 atoms, 196 k-points, bands at 4 k-points): 11 s on 4 vCPUs (Intel Xeon).", "Our DFT code, r²SCAN DFPT Γ-point phonons, permittivity and Born charges with their ground state (4 atoms, 108 k-points, 256-point k-mesh for the density and further k-points of its own for the field's response): 3.2 min on 4 vCPUs (Intel Xeon).", "pydefect, finite-size charge corrections, 13 runs: 2 to 4 s each on 4 vCPUs (AMD EPYC), summing to 31 s.", "Our DFT code, HSE06 single point of the perfect supercell for the step to the valence-band top (48 atoms, 1 k-point): 16 s on 16 vCPUs (Intel Xeon).", "Our DFT code, HSE06 single point with band edges for the step to the valence-band top (4 atoms, 147 k-points): 7 s on 16 vCPUs (Intel Xeon).", "Its runs, timed or not, include those on the perfect crystal, and the semilocal search for the defect's structures."]}}